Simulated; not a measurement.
{"formula": "V4SnSiC2", "space_group": "P-6m2", "property": "Mössbauer parameters", "of": {"nucleus": "119Sn"}, "method": {"name": "r²SCAN", "program": "dft", "known_error": "In our tests its isomer shifts missed 27 measured ones by 0.12 mm/s on average, and its splittings were typically a quarter off, and too large for tin(II)."}, "notes": ["The parameters are for atoms at rest. Velocities are for the γ ray of 23.87 keV. The splitting has the sign of eQVzz, for the excited level's tabulated quadrupole moment Q of −132 mb (Stone, IAEA, INDC(NDS)-0833, 2021).", "The hyperfine field rests on the calculated magnetic order, leaves out its orbital and dipolar parts, and isn't given as a value. At Sb in Pd₂MnSb it was 15% too large (Phys. Rev. C 13, OSTI 7362589).", "The isomer shift is against CaSnO₃ or SnO₂, from the density at the nucleus by a straight line that is fitted to the measured shifts of 27 sites. How well it ranks similar crystals hasn't been tested.", "Spin–orbit coupling is left out, which can move the gradients at and beside Sn. In our tests it moved some heavy elements' by next to nothing, and Bi's in Bi₂Se₃ by over half.", "The gradients are those of the magnetic state, whose order, uneven filling of the orbitals or slight distortion can give a site a gradient or an asymmetry that the structure's symmetry forbids.", "The remaining notes are on the crystal's structure and ground state.", "r²SCAN puts grey tin, the reference for Sn, about 0.1 eV per atom too far below white tin, the metal (against the real difference in Mehl et al., arXiv:2010.07168). So a metal's formation energy can be about 0.1 eV too high for each Sn atom, as our fit to measured intermetallics also finds, with a wide scatter. That changes its energy above the hull only where elemental Sn is a competing phase."], "caution": "The crystal's structure or ground state is in some doubt; see the notes after the results.", "structure": {"cell": {"a": 3.028, "c": 12.378}, "sites": [["V", "2g", 0, 0, 0.3528], ["V", "2h", "1/3", "2/3", 0.1816], ["Sn", "1a", 0, 0, 0], ["Si", "1d", "1/3", "2/3", 0.5], ["C", "2i", "2/3", "1/3", 0.2647]], "relaxed_in": "r²SCAN", "starting_structure": "a calculated one from the Open Quantum Materials Database"}, "values": {"sites": {"Sn": {"isomer_shift_mm_per_s": 1.93, "quadrupole_splitting_mm_per_s": 2.16, "Vzz_1e21_V_per_m2": -26.0, "asymmetry": 0, "Vzz_axis": "along c", "contact_hyperfine_field_T": null}}}, "ground_state": {"method": "r²SCAN", "program": "dft", "energy_above_hull_meV_per_atom": 117, "magnetic_order": "ferromagnetic", "kind_of_order_is_decided_in_this_method": false}, "notes_on_the_results": {"notes": ["At Sn the calculation gives a contact hyperfine field of +1.2 T, counted as positive along the crystal's net spin moment.", "By Löwdin's projections, Sn's valence shell holds 1.40 s and 2.89 p electrons, of which the p orbital along the axis of Vzz holds 1.22 electrons, and the two across it 0.84 each on average. These counts move charge from anions to cations, so they compare only between sites with like neighbours, and to about 0.03 electron. In our tests such counts followed large changes of a gradient, but not always those of about 10%. In a few test crystals an s electron was worth about +3.6 mm/s of shift, and a p electron −0.4.", "The remaining notes are on the crystal's structure and ground state.", "The magnetic order is undecided, since the lowest states are too close to rank with confidence. DFT often gives a metal weak moments that the real one lacks, so this one's may not be real."]}, "run_times": {"this_property": ["r²SCAN single point with electric field gradients, 2 runs (8 atoms, spin-polarised): 38 s (5,103 k-points) and 89 s (2,646 k-points) on 16 vCPUs.", "r²SCAN single point (8 atoms, 1,024 k-points, spin-polarised): 1.8 min on 4 vCPUs (Intel Xeon).", "Together these used 41 vCPU-minutes."]}}